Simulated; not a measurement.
{"formula": "Hf3CoAl3Ge2", "space_group": "P-62m", "property": "orbital make-up of the electronic states", "method": {"name": "r²SCAN, with Löwdin's projections of the states", "program": "our DFT code", "known_error": "In our tests on 61 crystals, our DFT code and VASP agreed within 0.05 eV on a centre and 1 point on a share nine times in ten, but another choice of orbitals often changes a share by 10 to 60% of itself, and typically moves a centre by 0.1 eV, or by 0.3 for an early metal's d and 0.7 for a metal's p."}, "notes": ["Our DFT code projects the states on free atoms' orbitals, made orthogonal by Löwdin's method, and our own script averages over energy, so counts and shares are approximate.", "A shell's centre is the mean energy of the middle 80% of its filled states, over all its element's atoms, and its marks are the means around their 10% and 90% points. Its count includes its share of the bonds, so a formally empty shell has one too.", "Energies are from the Fermi level, and states are counted down to −12 eV, or −17 for Hf 5d, Al 3p, Ge 4s and Ge 4p. A shell may have gaps between its marks, so its centre is a mean and needn't be a level. Weight in a distant band can pull a mark far out, and the centre too.", "Densities of states are of both spins, and are converged to about 5%, except beside narrow peaks and in dips. Those at the Fermi level are averaged over about 0.1 eV, so beside a steep edge they take in its tail.", "The rest of the states lies in shells that aren't named, such as most elements' outer s, or in no orbital, as between the atoms. Most metals' empty p shells aren't projected on, so their neighbours' counts and shares take in part of that weight.", "These states are calculated without spin–orbit coupling, which would split Hf 5d.", "The remaining notes are on the crystal's structure and ground state.", "r²SCAN puts the magnetic metals Cr, Fe and Co too low in energy beside many of their compounds, so one that has been made can seem unstable, most of all where that element is among its competing phases.", "r²SCAN can give a metal moments that are too large, or that the real one lacks, and can choose the wrong order."], "structure": {"cell": {"a": 6.664, "c": 3.853}, "sites": [["Hf", "3f", 0.39, 0, 0], ["Co", "1a", 0, 0, 0], ["Al", "3g", 0.7658, 0, 0.5], ["Ge", "2d", "1/3", "2/3", 0.5]], "relaxed_in": "r²SCAN", "starting_structure": "a calculated one from the Alexandria database"}, "values": {"filled_shells": {"Hf 5d": {"electrons_per_atom": 3.2, "centre_eV": -2.84, "lower_mark_eV": -7.1, "upper_mark_eV": -0.4}, "Co 3d": {"electrons_per_atom": 7.9, "centre_eV": -2.38, "lower_mark_eV": -3.8, "upper_mark_eV": -1.2}, "Al 3p": {"electrons_per_atom": 2.2, "centre_eV": -4.28, "lower_mark_eV": -9.3, "upper_mark_eV": -1.3}, "Ge 4s": {"electrons_per_atom": 1.2, "centre_eV": -9.98, "lower_mark_eV": -11.5, "upper_mark_eV": -5.4}, "Ge 4p": {"electrons_per_atom": 3.1, "centre_eV": -4.02, "lower_mark_eV": -7.0, "upper_mark_eV": -1.8}}, "states_at_the_fermi_level_per_eV_per_atom": 0.37, "mean_states_per_eV_per_atom_in_ranges_from_the_fermi_level": {"−1.5 to 0 eV": 0.36, "−0.3 to 0 eV": 0.41, "0 to 0.3 eV": 0.4, "0 to 1.5 eV": 0.48}, "shares_at_the_fermi_level_percent": {"Hf 5d": 63, "Co 3d": 14, "Al 3p": 10, "Ge 4p": 3, "the rest": 9}, "states_at_the_fermi_level_per_eV_per_atom_of_its_element": {"Hf 5d": 0.7, "Co 3d": 0.48, "Al 3p": 0.11, "Ge 4s": 0.007, "Ge 4p": 0.058}}, "ground_state": {"method": "r²SCAN", "program": "our DFT code", "energy_above_hull_meV_per_atom": 25, "magnetic_order": "ferromagnetic"}, "notes_on_the_results": {"notes": ["Within 1.5 eV of the Fermi level the density of states, per eV and atom and averaged over about 0.1 eV, is highest (0.81) at the lower end of that range. Within 1.5 eV of the Fermi level it is lowest (0.21) at −1.10 eV."]}, "run_times": {"this_property": ["Our DFT code, r²SCAN single point with density of states (9 atoms, 324 k-points, 2,448-point k-mesh for the density of states, spin-polarised): 46 s on 16 vCPUs (AMD EPYC)."]}}